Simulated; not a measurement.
{"formula": "Ga2BiAs", "space_group": "I-42d", "property": "electric field gradients and quadrupole couplings", "method": {"name": "r²SCAN+rVV10", "program": "dft", "known_error": "These runs use's own PAW data, which differ from the ground state's."}, "notes": ["Spin–orbit coupling is left out, which can move the gradients at and beside Bi. In our tests it moved some heavy elements' by next to nothing, and Bi's in Bi₂Se₃ by over half."], "caution": "Some of these results are doubtful; see the notes after them.", "values": {"sites": {"Ga": {"Vzz_1e21_V_per_m2": -1.67, "asymmetry": 0.75, "isotope": "69Ga", "quadrupole_coupling_size_MHz": 6.9, "highest_NQR_line_MHz": 3.76}, "Bi": {"Vzz_1e21_V_per_m2": -1.72, "asymmetry": 0.0, "Vzz_axis": "along c", "isotope": "209Bi", "quadrupole_coupling_size_MHz": 17.5, "highest_NQR_line_MHz": 2.92}, "As": {"Vzz_1e21_V_per_m2": 1.14, "asymmetry": 0.0, "isotope": "75As", "quadrupole_coupling_size_MHz": 8.57, "highest_NQR_line_MHz": 4.29}}}, "structure": {"cell": {"a": 5.99, "c": 11.867}, "sites": [["Ga", "8d", 0.2852, 0.25, 0.125], ["Bi", "4a", 0, 0, 0], ["As", "4b", 0, 0, 0.5]], "relaxed_in": "r²SCAN+rVV10", "starting_structure": "a calculated one from the Alexandria database"}, "ground_state": {"method": "r²SCAN+rVV10", "program": "dft", "energy_above_hull_meV_per_atom": 33, "magnetic_order": "none"}, "notes_on_the_results": {"notes": ["The gradients are for atoms at rest. Vzz is the tensor's principal value of largest size. A coupling is the size of eQVzz/h, for the isotope's tabulated quadrupole moment Q (Stone, IAEA, INDC(NDS)-0833, 2021, and for Bi arXiv:2503.19488).", "By Löwdin's projections in the DFT code, Bi's p orbital along the axis of Vzz holds 1.09 electrons, and the two across it 1.09 each on average. These counts move charge from anions to cations, so they compare only between sites with like neighbours, and to about 0.03 electron. In our tests an imbalance of under 0.2 electron followed the gradient poorly.", "At Ga and As, a coarser mesh of k-points may change the gradient by up to a quarter, or by 0.04 × 10²¹ V/m² where it is small.", "The remaining notes are on the crystal's structure and ground state.", "The ground state's bands, in r²SCAN+rVV10, touch or overlap only slightly, and that functional can close a real gap."]}, "run_times": {"this_property": ["r²SCAN+rVV10 single point with electric field gradients (8 atoms, 2,025 k-points): 94 s on 4 vCPUs (Intel Xeon).", "r²SCAN+rVV10 single point with electric field gradients on a coarser k-mesh as a check (8 atoms, 864 k-points): 26 s on 4 vCPUs (Intel Xeon).", "r²SCAN+rVV10 single point (8 atoms, 200 k-points): 28 s on 4 vCPUs (AMD EPYC).", "Together these used 9.9 vCPU-minutes."]}}